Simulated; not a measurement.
{"formula": "CsFeNpS3", "space_group": "Cmcm", "property": "relaxed structure and formation energy", "method": {"name": "r²SCAN+rVV10", "program": "dft", "known_error": "On compounds of Pa to Cm in our tests, with or without rVV10, it missed over 50 measured formation enthalpies by 0.07 to 0.08 eV per atom and 147 volumes by 2.2% on average."}, "notes": ["A learned potential took the relaxation's first steps, and DFT finished it. No distortion of lower symmetry was looked for, except any that an order of spins or orbitals brings, so the crystal may be unstable against one.", "The values with spin–orbit coupling rest on a further run, with no atom moved and the spins started along c. All the others leave it out. With Pa to Cm we haven't tested the coupling's effect on the formation energy against measurement, and it can differ much between functionals and between programs.", "The hull is built from a list of measured and predicted phases of these elements, in the same method. Most of those were relaxed by a learned potential and then loosely by DFT, which in a few left the potential's cell as it was.", "In our tests the cohesive energies of 22 transition metals missed by 0.4 eV per atom on average, and a compound carries its elements' errors in proportion.", "In our tests the cohesive energies of Th to Cm missed by up to 1 eV per atom.", "The states at the Fermi level are averaged over about 0.1 eV.", "A label such as S1 counts that element's sites, in the structure's order.", "Our list of phases has no other structure of this formula, so none was compared.", "A partly filled 5f shell has several states in r²SCAN, and a calculation can end in one that is up to 0.1 eV per atom above the lowest, with another gap and another ranking of the magnetic orders.", "The moments on neptunium are the spins alone, without the orbital moment, which opposes the spin and is usually as large or larger. The real moments on neptunium, and their order, may be quite different, or they may vanish.", "Neptunium has no stable isotope, so this crystal is radioactive.", "r²SCAN puts the filled 5f levels of neptunium too high and the empty ones too low, which can close a gap, and then makes its magnetic order unreliable.", "Without a U, r²SCAN+rVV10 can turn an insulating sulfide or selenide with moments into a metal, as r²SCAN did GaV₄S₈ in our tests, though most such metals had no gap in HSE06 either.", "r²SCAN+rVV10 can give a metal moments that are too large, or that the real one lacks, and can choose the wrong order.", "r²SCAN puts the magnetic metals Cr, Fe and Co too low in energy beside many of their compounds, so this crystal's energy above the hull may be too high."], "caution": "Some of these results are doubtful; see the notes after them.", "values": {"formation_energy_eV_per_atom": -1.498, "energy_above_hull_meV_per_atom": 11, "cohesive_energy_eV_per_atom": 4.81, "band_gap_eV": 0.0, "states_at_fermi_level_per_eV_per_atom": 0.37, "unenhanced_sommerfeld_coefficient_mJ_per_K2_per_mol_of_atoms": 0.86, "density_g_per_cm3": 5.38, "volume_Å3_per_atom": 26.86, "magnetic_order": "ferrimagnetic", "kind_of_order_is_decided_in_this_method": false, "net_moment_μB_per_formula_unit": 0.0, "formation_energy_with_spin_orbit_eV_per_atom": -1.498, "band_gap_with_spin_orbit_eV": 0.0, "states_at_fermi_level_with_spin_orbit_per_eV_per_atom": 0.11, "dimensions_of_bonding": 3, "is_polar": false, "nearest_neighbours_Å": {"Fe–S": 2.3, "Np–S": 2.75, "Cs–S": 3.49}, "neighbours": {"Cs": "8 S (2 at 3.49, 4 at 3.56 and 2 at 3.82 Å)", "Fe": "4 S (2 at 2.30 and 2 at 2.39 Å) [FeS₄ tetrahedron, angles 108 to 114°]", "Np": "6 S (2 at 2.75 and 4 at 2.77 Å) [NpS₆ octahedron, angles 87 to 93°]", "S1": "2 Fe at 2.39 Å (113° apart), 2 Np at 2.75 Å and 2 Cs at 3.49 Å", "S2": "1 Fe at 2.30 Å, 2 Np at 2.77 Å and 3 Cs (2 at 3.56 and 1 at 3.82 Å)"}, "shortest_distances_of_other_pairs_Å": {"Fe–Np": 3.34, "Cs–Cs": 3.99, "Fe–Fe": 3.99, "Np–Np": 3.99}, "lowest_mixture_of_other_formulas": [{"formula": "CsFeS2", "space_group": "Immm", "share_of_atoms": 0.444, "formation_energy_eV_per_atom": -1.096, "structure_is_from": "the Materials Project"}, {"formula": "Np2S3", "space_group": "Pnma", "share_of_atoms": 0.278, "formation_energy_eV_per_atom": -2.137, "structure_is_from": "the Materials Project"}, {"formula": "CsNpS2", "space_group": "P6_3/mmc", "share_of_atoms": 0.222, "formation_energy_eV_per_atom": -1.926, "structure_is_from": "Alexandria"}, {"formula": "Fe", "share_of_atoms": 0.056}], "energy_above_that_mixture_meV_per_atom": 11}, "structure": {"cell": {"a": 3.989, "b": 15.36, "c": 10.52}, "sites": [["Cs", "4c", 0, 0.2621, 0.25], ["Fe", "4c", 0, 0.5347, 0.25], ["Np", "4a", 0, 0, 0], ["S", "4c", 0, 0.9488, 0.25], ["S", "8f", 0, 0.3838, 0.5671]], "relaxed_in": "r²SCAN+rVV10", "before_relaxation": {"source": "a calculated one from the Alexandria database", "space_group": "Cmcm", "cell": {"a": 3.996, "b": 15.51, "c": 10.315}, "sites": [["Cs", "4c", 0, 0.2619, 0.25], ["Fe", "4c", 0, 0.5298, 0.25], ["Np", "4a", 0, 0, 0], ["S", "4c", 0, 0.9496, 0.25], ["S", "8f", 0, 0.3897, 0.5644]]}}, "notes_on_the_results": {"notes": ["Another order lies about as low in the rougher runs, and the net moment is small, so the kind of order isn't decided.", "Through its 4 S, Fe shares edges with 4 Np, and corners with 2 Fe (Fe–S–Fe 113°). Through its 6 S, Np shares edges with 4 Fe and 2 Np, and corners with 2 Np (Np–S–Np 147°). That count leaves out Cs.", "The formation energy is relative to bcc Cs, ferromagnetic bcc Fe, α-Np and orthorhombic S₈."]}, "run_times": {"relaxation_and_ground_state": ["The learned potential PET-OMat, first guess at the structure, which DFT may not use (12 atoms): 7 s on 4 vCPUs (AMD EPYC).", "r²SCAN+rVV10 single point (12 atoms, 48 k-points, spin-polarised): 2.1 min on 4 vCPUs (Intel Xeon).", "r²SCAN+rVV10 single point, 13 runs (spin-polarised): from 36 s (12 atoms, 144 k-points, light settings) to 9.0 min (24 atoms, 72 k-points, light settings) on 16 vCPUs, summing to 31 min.", "r²SCAN+rVV10 relaxation, 3 runs (spin-polarised): from 3.3 min (12 atoms, 120 k-points, 5 steps) to 15 min (24 atoms, 60 k-points, 7 steps) on 16 vCPUs (Intel Xeon), summing to 22 min.", "r²SCAN+rVV10 single point with band energies, 2 runs (12 atoms, 288 k-points, spin-polarised): 3.2 min (bands at 8 k-points) and 4.7 min (bands at 160 k-points) on 16 vCPUs (Intel Xeon).", "r²SCAN+rVV10 single point with density of states (12 atoms, 81 k-points, 648-point k-mesh for the density of states, spin-polarised): 71 s on 16 vCPUs (Intel Xeon).", "r²SCAN+rVV10+SOC single point with density of states (12 atoms, 81 k-points, 648-point k-mesh for the density of states): 16 min on 16 vCPUs (Intel Xeon).", "Together these used 21 vCPU-hours."]}}